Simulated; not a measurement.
{"formula": "NiSb2O4", "space_group": "P4_2/mbc", "property": "magnetic ordering temperature, exchange couplings and magnons", "method": {"name": "r²SCAN+U (U = 2.4 eV on Ni) fit to collinear orders' energies, with a classical Monte Carlo", "program": "The DFT code and UppASD 6.0.2", "known_error": "On oxides and fluorides with a U it was mostly too low, and came within a quarter of the measured ordering temperature for 7 of 9 in our first test but only 1 of 11 in a second, where it gave 0.1 to 2 times the measured one, and it was far too high for a ferromagnetic iodide."}, "notes": ["The couplings are from the energies of collinear orders, with the relaxed crystal held. 11 runs were made, in cells of up to 56 atoms. The k-meshes have 12 to 24 points.", "The magnons are from linear spin-wave theory without anisotropy.", "The Curie–Weiss temperature is much rougher than an ordering temperature, and can have the wrong sign where couplings compete.", "A coupling's neighbours are the number of such pairs that an atom of its first site has, on average.", "With the same couplings, quantum spins S would have mean-field and Curie–Weiss temperatures (S + 1)/S times as large as these classical ones.", "With a U the couplings and magnons may still be too strong. Classical spins order too low, which can hide that in the temperature.", "The values leave out spin–orbit coupling.", "The remaining notes are on the crystal's structure and ground state.", "In our tests on oxides of divalent Mn or Ni, the gap in r²SCAN with a U was mostly too narrow, by up to 1.8 eV.", "r²SCAN+U can choose the wrong magnetic order, or give one to a crystal that really has none."], "values": {"neel_temperature_K": 27, "mean_field_temperature_K": 36, "curie_weiss_temperature_K": -12, "model_keeps_the_order": true, "magnon_bandwidth_meV": 15, "fastest_magnon_speed_km_per_s": 4.0, "slowest_magnon_speed_km_per_s": 2.9, "mean_spins_with_what_they_induce_μB": {"Ni": 2.0}, "chief_couplings": [{"pair": "Ni–Ni", "distance_Å": 2.97, "neighbours": 2, "spins": "parallel", "J_meV": 2.11}, {"pair": "Ni–Ni", "distance_Å": 5.95, "neighbours": 2, "spins": "parallel", "J_meV": -0.6}, {"pair": "Ni–Ni", "distance_Å": 5.97, "neighbours": 4, "spins": "opposed", "J_meV": 0.18}, {"pair": "Ni–Ni", "distance_Å": 6.67, "neighbours": 8, "spins": "opposed", "J_meV": -0.87}]}, "measured": ["The measured magnetic order is antiferromagnetic, in a C-type pattern (quoted by de Laune et al., Journal of Materials Chemistry C, 2016).", "A real order can be non-collinear, or repeat over a longer distance than any of the few arrangements that are calculated.", "Measured: Néel temperature 47 K."], "structure": {"cell": {"a": 8.436, "c": 5.948}, "sites": [["Ni", "4d", 0, 0.5, 0.25], ["Sb", "8h", 0.1645, 0.1725, 0], ["O", "8g", 0.1767, 0.6767, 0.25], ["O", "8h", 0.1367, 0.4011, 0]], "relaxed_in": "r²SCAN+U (U = 2.4 eV on Ni)", "starting_structure": "a measured one from the Crystallography Open Database"}, "ground_state": {"method": "r²SCAN+U", "program": "dft", "energy_above_hull_meV_per_atom": 0, "magnetic_order": "antiferromagnetic"}, "notes_on_the_results": {"notes": ["They are fitted to E = −Σ J e·e over pairs of unit vectors, so a positive J favours parallel spins. There are 4 couplings, out to 6.7 Å, which take in those of longer bonds. The fit misses the energies by 0.06 meV per spin, where those energies span 11 meV per spin.", "All of one atom's couplings add up to: Ni +9.27 meV. In such a sum each counts as positive where it favours this order. In the model, parallel spins lie 6.2 meV per spin above this order, with the structure held.", "In the model this order is stable against every small turn, so no spiral, canting or other order lies lower."]}, "run_times": {"this_property": ["r²SCAN+U single point, 4 runs (28 atoms, 24 k-points, spin-polarised): 28 to 45 s each on 4 vCPUs (AMD EPYC), summing to 2.4 min.", "r²SCAN+U single point, 7 runs (56 atoms, spin-polarised): from 16 s (18 k-points) to 27 s (16 k-points) on 16 vCPUs (AMD EPYC), summing to 2.5 min.", "UppASD, classical Heisenberg Monte Carlo temperature scan with the model's ground state and spin waves (4 spins and 32 couplings per cell, supercells of some thousands of spins): 15 s on 16 vCPUs (Intel Xeon).", "Together these used 53 vCPU-minutes."]}}